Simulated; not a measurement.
{"subject": "Segregation of P in place of Ni to the coincidence interface of Si-terminated NiSi2(111) with O-terminated α-quartz SiO2(0001)", "series": ["Guests in place of Ni at the coincidence interface of Si-terminated NiSi2(111) with O-terminated α-quartz SiO2(0001), in which the guest changes", "P in place of Ni at the interfaces of NiSi2 (fluorite), in which the other material or the faces that meet changes"], "method": "Plane-wave PAW r²SCAN, at a cutoff of 540 eV, with no spin–orbit coupling, zero-point energy or entropy. The periodic cell has 179 sites and one guest for every 0.88 nm² of the interface, 10.1 Å from its images. Its size is fixed, and its second interface, whose atoms are held, is 16.6 Å away across the NiSi2. The learned potential PET-MAD proposed forms at the interface from 40 starts. r²SCAN relaxed 7 of those forms, mostly the likeliest to be lowest. The perfect crystal, in a cell of 96 sites, was searched likewise. Throughout, the perfect crystal included, the guest replaces one Ni atom. It may prefer another sort of site, which isn't compared here. A guest beside a vacancy wasn't tried, and a large one may lie lower there. Nor was it tried on the sites of the SiO2 or inside that, where it may lie lower. Relaxations ran to 0.015 eV/Å, looser than the program's default, on 4 k-points with a Gaussian smearing of 0.25 eV. Each energy is a single point on 24 k-points, at a smearing of 0.15 eV, with a search for lower electronic states, extrapolated to no smearing. In those the program solves a few k-points and interpolates to the rest, which isn't its default, and the search's trials take a coarser mesh. The other cells' meshes are about as dense. The other methods are such single points on r²SCAN's lowest structures, scaled to their own volume of NiSi2: PBEsol (510 eV, lengths × 1.0007) and RPBE (510 eV, lengths × 1.0174). Neighbours are an element's atoms up to 1.25 times as far as its nearest. A segregation energy is a form's energy less that of the guest's lowest form in the perfect crystal, so a negative one means that the interface binds it. Whether the guest would dissolve or precipitate isn't tested.", "known_errors": "In our tests on 6 cases at interfaces, twice the area moved the lowest segregation energy by 0.04 eV on average (8% of the mean size, and at most 0.11 eV), and the change in the work of separation by 0.07 eV on average (8% of the mean size, and at most 0.18 eV). Harder searches on other potentials found a form over 0.05 eV lower, in the bulk or at the interface, in none of 20 random cases, and on the faces in 4 of 20. None of those tests had a compound wire or SiO2. ", "lab_check": "Too few measurements could be compared to pass or fail our segregation energies at interfaces. Against the only one, a loosely measured enthalpy at Al's interface with Al₂O₃, r²SCAN bound the guest too weakly, by 57% of the measured size.", "clean_interface": {"method": "r²SCAN", "surface_cells_of_wire_and_partner": [7, 4], "angle_between_their_shortest_lattice_vectors_deg": 19.1, "wire_strain_percent": 0, "partner_principal_strains_percent": [2.4, 2.4], "wire_thickness_A": 16.6, "partner_thickness_A": 10.9, "wire_atoms_in_a_full_layer": 21, "wire_atoms_added_at_the_interface": 6, "wires_outer_layers": [{"atoms": 27, "spacing_from_the_partners_first_layer_A": 3.17}], "pairs_across_the_interface": {"Ni-O": {"shortest_A": 3.16}, "Ni-Si": {"shortest_A": 3.82}, "Si-O": {"shortest_A": 1.61, "within_2.12_A": {"pairs_per_nm2": 9.1, "mean_A": 1.64}}, "Si-Si": {"shortest_A": 3.04}}, "a_layer_of_the_wire": "It has 3 planes, over which its values are means. The outermost plane is 1.77 Å from the partner's first layer.", "work_of_separation_J_m2": 5.64, "parted_face": "The faces keep the interface's own arrangement or number of atoms, so they aren't both perfect.", "work_of_adhesion_against_a_perfect_face_J_m2": 4.92, "work_of_parting_one_layer_within_the_wire_J_m2": 2.64, "bonds_that_the_partners_bare_face_formed_A": {"O-O": [1.61, 1.61, 1.61, 1.62]}, "partner": "Every layer of it has distorted, by 0.22 to 0.83 Å.", "found_by": "learned potentials' searches over translations and the number of the wire's formula units, with the lowest forms relaxed in r²SCAN. The orientation and termination were chosen, and the interface was kept sharp.", "antisites": "The clean interface already has Ni on a site of the crystal's Si (4.9 Å from the plane). Sites here are named by their atoms in the clean cell. So a guest or vacancy in such an atom's place is really on the other sublattice, and its binding includes that antisite's removal, while the other element in its place restores the crystal's order."}, "doubts": ["Some of these results are doubtful; see the notes after them."], "in_the_perfect_crystal": [{"form": "in place of Ni", "r²SCAN": {"site_without_the_guest": {"neighbours": "8 Si at a mean 2.33 Å", "Voronoi_volume_A3": 11.0}, "guest_to_neighbours_A": {"Si": [2.44, 2.44, 2.44, 2.44, 2.44, 2.44, 2.44, 2.44]}, "guest_Voronoi_volume_A3": 12.5, "largest_move_of_the_host_A": 0.11, "guest_Bader_charge_e": -1.25}}], "at_the_interface": [{"form": "off its site, on the plane, with one Ni site left empty 1.8 Å away", "such_places_per_nm2": 1.14, "r²SCAN": {"site_without_the_guest": {"neighbours": "6 Si at a mean 2.35 Å and 3 Ni at a mean 2.62 Å", "Voronoi_volume_A3": 13.1}, "guest_off_that_site_A": 1.83, "guest_to_neighbours_A": {"Si": [2.18, 2.24, 2.33], "O": [2.77, 2.98, 2.99, 3.04, 3.07, 3.18]}, "guest_Voronoi_volume_A3": 18.1, "largest_move_of_the_host_A": 1.02, "guest_Bader_charge_e": -1.55, "segregation_energy_eV": -2.57}}, {"form": "off its site, 0.7 Å from the plane, with one Ni site left empty 2.1 Å away", "such_places_per_nm2": 1.14, "r²SCAN": {"site_without_the_guest": {"neighbours": "7 Si at a mean 2.34 Å and 2 Ni at a mean 2.56 Å", "Voronoi_volume_A3": 11.5}, "guest_off_that_site_A": 2.15, "guest_to_neighbours_A": {"Si": [2.2, 2.21, 2.36], "O": [2.89, 3.11, 3.45, 3.6]}, "guest_Voronoi_volume_A3": 20.6, "largest_move_of_the_host_A": 0.63, "guest_Bader_charge_e": -1.44, "segregation_energy_eV": -2.32}}, {"form": "off its site, 1.0 Å from the plane, with one Ni site (the roomiest) left empty 1.9 Å away", "such_places_per_nm2": 1.14, "r²SCAN": {"site_without_the_guest": {"neighbours": "7 Si at a mean 2.33 Å", "Voronoi_volume_A3": 13.3}, "guest_off_that_site_A": 1.86, "guest_to_neighbours_A": {"Si": [2.25, 2.27, 2.29], "O": [2.99, 3.12, 3.34, 3.56]}, "guest_Voronoi_volume_A3": 19.4, "largest_move_of_the_host_A": 0.69, "guest_Bader_charge_e": -1.47, "segregation_energy_eV": -1.99}}, {"form": "off its site, 1.1 Å from the plane, with one Ni site left empty 1.8 Å away", "such_places_per_nm2": 1.14, "r²SCAN": {"site_without_the_guest": {"neighbours": "7 Si at a mean 2.32 Å", "Voronoi_volume_A3": 13.2}, "guest_off_that_site_A": 1.78, "guest_to_neighbours_A": {"Si": [2.25, 2.31, 2.41], "O": [2.91, 3.14, 3.56]}, "guest_Voronoi_volume_A3": 20.9, "largest_move_of_the_host_A": 0.31, "guest_Bader_charge_e": -1.22, "segregation_energy_eV": -1.63}}, {"form": "in place of Ni, 2.3 Å from the plane", "such_places_per_nm2": 1.14, "r²SCAN": {"site_without_the_guest": {"neighbours": "7 Si at a mean 2.32 Å", "Voronoi_volume_A3": 12.5}, "guest_off_that_site_A": 0.88, "guest_to_neighbours_A": {"Si": [2.35, 2.38, 2.45, 2.5, 2.6]}, "guest_Voronoi_volume_A3": 16.9, "largest_move_of_the_host_A": 0.93, "guest_Bader_charge_e": -1.17, "segregation_energy_eV": -0.99}}, {"form": "in place of Ni, 3.0 Å from the plane (the tightest site)", "such_places_per_nm2": 1.14, "r²SCAN": {"site_without_the_guest": {"neighbours": "8 Si at a mean 2.33 Å", "Voronoi_volume_A3": 11.1}, "guest_to_neighbours_A": {"Si": [2.25, 2.4, 2.42, 2.43, 2.46, 2.52, 2.57, 2.74]}, "guest_Voronoi_volume_A3": 13.2, "largest_move_of_the_host_A": 0.28, "guest_Bader_charge_e": -1.6, "segregation_energy_eV": -0.44}}], "lowest_form": {"segregation_energy_eV": {"r²SCAN": -2.57, "PBEsol": -1.99, "RPBE": -1.91}, "agreement": "The methods agree on the sign. In r²SCAN, PBEsol and RPBE the interface binds the guest. They span 0.66 eV, or 26% of the largest."}, "structure": {"about": "The lowest form at the interface, relaxed in r²SCAN, in Å, from the guest outwards. The interface is normal to z.", "cell": [[9.52, 3.298, 0.0], [-7.616, 6.596, 0.0], [-0.195, -0.336, 27.53]], "atoms": "P 0.00 0.00 0.00; Si 1.29 1.75 -0.17; Si -0.56 0.58 -2.09; Si 0.50 -2.28 0.09; O -1.01 -2.46 0.77; Si -1.80 -1.41 1.78; O -2.76 -0.25 1.09; O 0.35 2.93 0.48; O -0.80 -0.69 2.84; O 2.56 1.47 0.85; O 1.84 -0.46 2.55; Ni 1.40 1.84 -2.46; Ni -0.61 -1.52 -3.07; Si 3.08 0.26 1.81; Si 1.25 -2.61 -2.15; O 1.45 -3.19 1.06; Si 0.63 -0.64 3.60; Si 1.29 -0.26 -3.65; Si 3.31 0.68 -2.17; Si -4.05 -0.05 0.11; O 3.83 -0.94 1.00; Ni -2.36 1.86 -2.89; Si -0.35 3.85 1.61; O -1.34 3.03 2.59; Si -2.44 -2.61 -2.24; Si -2.47 -0.35 -3.62; O -2.81 -2.37 2.61; Ni 3.16 -1.47 -2.95; Si -0.39 2.84 -3.65; O 0.69 0.61 4.62; Si 1.37 4.08 -2.17; Si -4.26 0.71 -2.15; O 0.80 -2.05 4.38; O 4.08 1.01 2.83; O 0.84 4.49 2.47; Si 5.12 -1.14 -0.01; Si -0.50 -3.71 -3.67; O -5.12 0.93 0.85; Si -2.76 2.99 3.36; O -3.94 2.81 2.28; Si 5.22 1.10 -0.79; O -2.68 1.74 4.36; Ni 1.34 1.80 -5.02; O 2.04 2.89 4.25; Si -0.56 -1.54 -5.29; Ni -4.38 -1.52 -3.06; Si 3.14 2.82 -3.70; O -3.88 -0.62 4.22; Si 1.41 1.87 5.34; Si -4.05 -2.10 3.63; Si -2.44 1.82 -5.15; Si 5.14 -2.48 -2.04; Si -5.36 2.21 1.81; Ni 1.34 -0.50 -6.02; Si -3.33 0.54 5.21; Si 0.12 -3.09 5.44; Si -4.33 2.92 -3.51; Si 3.23 -1.50 -5.20; Si 5.15 -0.47 -3.66; Ni -2.42 -0.37 -5.99; O -2.14 0.02 6.20; O -0.42 -4.46 4.79; O 4.55 -2.25 4.20; O 6.39 -1.59 0.90; O -1.19 -2.41 6.08; Si -0.46 0.77 -6.64; O 0.28 2.64 6.16; Ni -0.66 2.96 -6.03; O 2.56 1.31 6.34; Si -4.35 -1.48 -5.28; O -6.17 1.62 3.08; Ni -6.23 1.75 -2.94; Ni -0.56 -3.77 -6.03; O 5.47 0.15 4.84; Si 1.34 -2.65 -6.71; Si 3.14 0.76 -6.65; Si -1.83 -1.31 7.07; Si 4.97 -1.27 5.42; O 1.28 -3.47 6.49; O 3.73 -1.03 6.44; Ni 3.34 2.96 -6.05; Si -2.46 -2.60 -6.71; O -4.62 1.09 5.99; Si 1.34 3.87 -6.65; Ni 7.10 -1.51 -2.97; Ni 5.12 -0.38 -6.00; Ni -4.36 2.89 -5.95; Si 3.01 0.12 7.34; Si -0.54 3.68 7.07; Si -4.32 0.73 -6.73; Si -6.25 1.79 -5.19; O 1.72 -0.45 8.13; O -0.77 -1.19 8.28; Si 1.33 -0.38 -8.29; Si -7.59 1.10 3.64; O -3.27 -1.73 7.65; O -1.60 2.79 7.89; Si -2.45 -0.36 -8.28; Si -0.58 2.91 -8.29; Si 5.11 -2.57 -6.73; Si 7.04 -1.51 -5.22; O 6.24 -1.88 6.18; Ni -0.57 0.73 -9.06; Si -0.56 -3.73 -8.29; Si -5.41 1.94 7.10; O 0.50 4.55 7.95; Si 0.50 -0.72 9.15; Si 3.24 2.91 -8.31; O 4.02 0.64 8.49; Ni 1.34 -2.59 -9.03; O -4.32 2.72 8.01; Si -2.92 2.67 8.80; Ni 3.23 0.71 -9.07; Ni -2.47 -2.58 -9.02; Si 5.12 -0.37 -8.28; Si -4.37 2.91 -8.27; Si -0.57 -1.49 -9.79; O -0.06 0.57 9.97; Ni 1.32 3.98 -9.08; O -2.87 1.26 9.58; Si -4.14 -1.94 8.98; Ni -4.37 0.73 -9.06; Si 1.33 1.80 -9.85; O -6.38 0.86 7.86; O 0.37 -3.94 9.41; Si -2.47 1.83 -9.83; Si 3.22 -1.49 -9.85; O 0.97 -1.73 10.37; O 1.58 3.48 10.02; Ni 5.12 -2.57 -9.07; O -4.58 -0.59 9.78; Si -4.37 -1.48 -9.79; O -3.21 -2.88 9.93; O 4.75 -2.71 9.88; Si -3.83 0.55 10.73; Si 0.89 -3.35 10.87; Si -0.59 0.74 -11.40; Si -0.74 0.56 11.49; Si -7.65 1.21 8.81; Si 1.32 -2.57 -11.37; Si -6.29 1.82 -9.81; Si 3.24 0.70 -11.41; Si -2.47 -2.57 -11.36; Si 3.06 0.44 11.73; Si 7.03 -1.48 -9.80; Si 1.31 4.01 -11.41; Ni -0.58 -1.47 -12.08; Si -2.75 -2.85 11.52; Si 1.11 3.68 11.59; Si -4.39 0.74 -11.38; Ni 1.33 1.79 -12.17; Ni 1.12 -0.71 12.34; Ni -2.51 1.84 -12.13; Ni -2.62 -0.62 12.31; Ni 3.22 -1.52 -12.17; Ni -0.84 2.66 12.40; Si 5.12 -2.57 -11.40; Si 4.87 -2.86 11.52; Ni -4.36 -1.47 -12.09; Ni -0.82 -3.94 12.34; Si 1.31 -0.42 -12.96; Si 1.06 1.49 12.97; Ni 2.97 2.57 12.51; Si -0.78 -1.79 13.04; Si -2.46 -0.36 -12.96; Ni -4.71 2.46 12.10; Si -0.59 2.94 -12.91; Si -2.74 1.56 13.00; Ni 4.88 -0.72 12.45; Si 2.97 -1.92 12.94; Si -0.59 -3.65 -12.95; Si 3.26 2.96 -12.84; Ni -6.30 1.85 -12.10; Si 5.12 -0.36 -12.88; Si -4.55 -1.75 13.02; Ni 7.03 -1.46 -12.11; Si -4.43 2.89 -13.08; Si -6.56 1.47 13.02; Si 6.81 -1.75 12.95"}, "notes_on_the_results": {"doubts": ["A form that counts at the interface moves three or more of the host's atoms by over 0.6 Å in this narrow cell, so its energy may depend on the coverage. "]}, "run_times": ["relaxations with the learned potential PET-MAD, which propose the guest's sites, 2 runs (96 to 179 atoms): 67 to 829 s each on 16 vCPUs (AMD EPYC, Intel Xeon).", "r²SCAN relaxation, 15 runs (96 to 179 atoms): 106 to 1,343 s each on 8 vCPUs (AMD EPYC, AMD EPYC 9755, Intel Xeon).", "r²SCAN single point, with a search for lower electronic states, in the DFT code, 2 runs (96 atoms): 524 to 526 s each on 8 vCPUs (AMD EPYC, Intel Xeon).", "PBEsol stresses of the perfect crystal, for its lattice, in the DFT code (3 atoms): 6 s on 16 vCPUs (AMD EPYC).", "PBEsol single point, with a search for lower electronic states, in the DFT code, 2 runs (96 atoms): 195 to 288 s each on 8 vCPUs (AMD EPYC, Intel Xeon).", "RPBE stresses of the perfect crystal, for its lattice, in the DFT code (3 atoms): 6 s on 16 vCPUs (AMD EPYC).", "RPBE single point, with a search for lower electronic states, in the DFT code, 2 runs (96 atoms): 206 to 368 s each on 8 vCPUs (AMD EPYC, Intel Xeon).", "r²SCAN single point, with a search for lower electronic states, in the DFT code, 7 runs (179 atoms): 608 to 1,063 s each on 16 vCPUs (AMD EPYC, Intel Xeon).", "PBEsol single point, with a search for lower electronic states, in the DFT code, 2 runs (179 atoms): 385 to 407 s each on 16 vCPUs (AMD EPYC, Intel Xeon).", "RPBE single point, with a search for lower electronic states, in the DFT code, 2 runs (179 atoms): 392 to 394 s each on 16 vCPUs (Intel Xeon)."]}